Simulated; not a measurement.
{"reaction": "Sb(NMe2)3 → Sb(NMe2)2 + NMe2", "what": "Loss of NMe2 from tris(dimethylamido)antimony as a radical, in the gas", "ligands": {"NMe2": "dimethylamido"}, "about": "Each species is calculated as one uncharged molecule in vacuum, in its lowest form found, whatever its form in a real solid, liquid or vapour. Molecules are chosen to fill series, and some have never been made.", "series": ["Loss of NMe2 from M(NMe2)3 as a radical, in the gas", "Loss of X from SbX3 as a radical, in the gas", "Loss of NMe2 from Sb(NMe2)Z2 as a radical, in the gas", "Loss of NMe2 from Sb(NMe2)ₙ as a radical, in the gas"], "method": {"program": "The DFT code, in Gaussian basis sets, with all electrons and scalar relativity (X2C).", "structures": "Shapes, conformers and spins were searched with the learned potential OrbMol-v2. The lowest few of each spin were then relaxed in PBE0-D3(BJ), which also gave the harmonic vibrations. That used x2c-TZVPPall on C and H, and the energies' basis on other atoms.", "energies": "Single points on those structures, each with a search for lower electronic states, in x2c-TZVPPall (quadruple zeta from K on) with added diffuse functions, and with no counterpoise correction. Open shells are unrestricted, and so is a singlet where that lowers it. Each species has the spin that is lowest in ωB97M-V, which is the main method. ωB97M(2) is a double hybrid.", "CCSD(T)": "On restricted Hartree–Fock orbitals, in x2c-TZVPPall, plus MP2's change on going to x2c-QZVPPall with added diffuse functions. Hf to Hg instead have cc-pwCVTZ-PP and cc-pwCVQZ-PP, with core potentials. The valence is correlated, with any shells just under it, and the rest is frozen. It isn't extrapolated to a complete basis.", "thermal_terms": "An ideal gas at 1 bar, of rigid rotors with PBE0-D3(BJ)'s unscaled harmonic vibrations. The entropy of modes under about 100 cm⁻¹ is damped by Grimme's formula. Only one conformer counts, so entropies and free energies of floppy molecules are rough. All the methods share these terms, and the spin–orbit shift.", "charges_and_bond_orders": "Intrinsic charges and spin populations come from the DFT code's own form of intrinsic atomic orbitals, and bond orders are Wiberg–Mayer indices in similar orbitals.", "spin_orbit_coupling": "Its shift is that of self-consistent two-component PBE0, in a triple-zeta basis with spin–orbit core potentials on heavy atoms. A light degenerate radical has its first-order lowering instead, and a free F, Cl or Br atom has its hydride's shift plus that lowering (an atom's from the DFT code's built-in PBE atom)."}, "check_against_measurements": "This reaction counts as unchecked, as the check had too few cases like it. On 36 measured main-group bond enthalpies (nearly all to H, halogens or alkyls, and none of them to Ga or In), ωB97M-V is off by a mean of 10 kJ/mol (3.1%), and passes the marks that were set beforehand.", "check_of_the_search": "Of 139 random reactions that were searched again, with 2.5 times the effort and other random starts, 0 of 263 species and 2 of 32 saddles came out over 4 kJ/mol lower. The largest fall in a barrier was 41 kJ/mol (13%). The reaction enthalpies moved by a mean of 0.1 kJ/mol (0.04%). That leaves out 1 whose repeat hadn't ended.", "products_less_reactants": {"enthalpy_at_298_K_kJ_per_mol": {"ωB97M-V": 230.6, "PBE0-D3(BJ)": 219.1, "r²SCAN-D4": 205.8, "ωB97M(2)": 240.2, "CCSD(T)": 237.7}, "agreement": "The 5 values agree on its sign. They span 34 kJ/mol, or 15% of ωB97M-V's.", "its_parts_kJ_per_mol": {"ωB97M-V electronic energy": 242.9, "spin–orbit shift": -1.0, "PBE0-D3(BJ) zero-point energy": -14.2, "heating to 298 K": 2.9}, "PBE0-D3(BJ)_entropy_at_298_K_J_per_mol_K": 205, "ωB97M-V_Gibbs_energy_at_1_bar_kJ_per_mol": {"298 K": 169, "500 K": 128, "700 K": 88}, "D3(BJ)_dispersion's_part_of_PBE0's_value_kJ_per_mol": 20.6}, "the_broken_bond_in_PBE0-D3(BJ)": {"ligand": "NMe2", "distances_Å": {"Sb–N": 2.039}, "bond_order": 0.8, "relaxed_force_constant_N_per_m": 249, "ligand's_intrinsic_charge_e": -0.36, "ligand's_Bader_charge_e": -0.53, "electronic_energy_to_part_the_unrelaxed_fragments_kJ_per_mol": 254, "their_relaxation_afterwards_kJ_per_mol": {"the rest": -22, "the ligand": -2}}, "ceilings_on_the_rate": {"method": "A rough ceiling, as no path was searched: the equilibrium constant, times the rate at which the two products would rejoin if every collision of hard spheres 5 Å across did so, and at most kT/h. A barrier to rejoining, a change of spin or the need to line up makes the real rate lower, perhaps by powers of ten. It's the forward rate alone, in the high-pressure limit, so a small molecule at a reactor's pressure can be far slower, and a surface far faster. The rates aren't checked against measurements, and an error of 10 kJ/mol changes one 8-fold at 300 °C. The methods share their entropies, whose error can be tenfold too, and isn't in the spread.", "200 °C": {"log10_of_the_rate_per_s": {"ωB97M-V": -4.9, "PBE0-D3(BJ)": -3.7, "r²SCAN-D4": -2.2, "ωB97M(2)": -6.0, "CCSD(T)": -5.7}, "spread_across_methods_in_powers_of_ten": 3.8, "in_ωB97M-V": {"set_by": "the products' parting", "ΔH_kJ_per_mol": 229, "log10_of_the_prefactor_of_exp(−ΔH/RT)_per_s": 20.4}}, "300 °C": {"log10_of_the_rate_per_s": {"ωB97M-V": -0.6, "PBE0-D3(BJ)": 0.5, "r²SCAN-D4": 1.7, "ωB97M(2)": -1.4, "CCSD(T)": -1.2}, "spread_across_methods_in_powers_of_ten": 3.1, "in_ωB97M-V": {"set_by": "the products' parting", "ΔH_kJ_per_mol": 228, "log10_of_the_prefactor_of_exp(−ΔH/RT)_per_s": 20.2}}, "400 °C": {"log10_of_the_rate_per_s": {"ωB97M-V": 2.5, "PBE0-D3(BJ)": 3.4, "r²SCAN-D4": 4.4, "ωB97M(2)": 1.8, "CCSD(T)": 2.0}, "spread_across_methods_in_powers_of_ten": 2.7, "in_ωB97M-V": {"set_by": "the products' parting", "ΔH_kJ_per_mol": 227, "log10_of_the_prefactor_of_exp(−ΔH/RT)_per_s": 20.1}}}, "species": [{"species": "Sb(NMe2)3", "name": "tris(dimethylamido)antimony", "formula": "C6H18N3Sb", "spin": "singlet", "starts_relaxed": {"by the learned potential": 32, "by DFT, until clearly higher": 2}, "in_PBE0-D3(BJ)": {"bonds_to_the_centre": [{"ligand": "NMe2", "count": 1, "distances_Å": {"Sb–N": 2.039}, "bond_order": 0.8, "relaxed_force_constant_N_per_m": 249, "ligand's_intrinsic_charge_e": -0.36}, {"ligand": "NMe2", "count": 2, "distances_Å": {"Sb–N": 2.022}, "bond_order": 0.83, "relaxed_force_constant_N_per_m": 249, "ligand's_intrinsic_charge_e": -0.37}], "angles_degrees": {"N–Sb–N": [91, 107]}, "centre's_charge_e": {"intrinsic": 1.1, "Bader": 1.61}, "dipole_moment_D": 0.26, "highest_filled_level_eV": -5.73, "orbital_gap_eV": 5.36, "zero_point_energy_kJ_per_mol": 644.0, "entropy_at_298_K_J_per_mol_K": 510, "strongest_harmonic_infrared_bands_[cm⁻¹,km/mol]": [[976, 341], [1248, 108], [2955, 380], [2966, 326], [3008, 233]], "atoms_Å": "Sb 0.000 0.000 0.000; C 0.678 -1.683 -2.363; N -0.071 -1.697 -1.128; C 0.074 -2.948 -0.421; H 1.750 -1.900 -2.224; H 0.587 -0.712 -2.852; H 0.282 -2.442 -3.048; H -0.466 -2.913 0.527; H -0.349 -3.765 -1.018; H 1.123 -3.210 -0.211; C -0.588 2.531 -1.469; N -0.751 1.102 -1.520; C -1.870 0.682 -2.322; H 0.261 2.800 -0.834; H -1.476 3.050 -1.076; H -0.391 2.938 -2.470; H -1.748 1.020 -3.360; H -2.827 1.086 -1.957; H -1.939 -0.406 -2.331; C -1.801 0.024 2.379; N -1.577 -0.613 1.108; C -2.766 -1.190 0.539; H -2.554 0.826 2.330; H -2.151 -0.703 3.124; H -0.875 0.463 2.761; H -2.535 -1.662 -0.416; H -3.176 -1.960 1.205; H -3.559 -0.445 0.373"}}, {"species": "Sb(NMe2)2", "name": "bis(dimethylamido)antimony", "formula": "C4H12N2Sb", "spin": "doublet", "⟨S²⟩_in_ωB97M-V": 0.754, "starts_relaxed": {"by the learned potential": 32, "by DFT, until clearly higher": 2}, "in_PBE0-D3(BJ)": {"bonds_to_the_centre": [{"ligand": "NMe2", "count": 2, "distances_Å": {"Sb–N": 2.021}, "bond_order": 0.93, "relaxed_force_constant_N_per_m": 254, "ligand's_intrinsic_charge_e": -0.32}], "angles_degrees": {"N–Sb–N": [92]}, "centre's_charge_e": {"intrinsic": 0.64, "Bader": 1.01}, "centre's_intrinsic_spin_population": 0.81, "dipole_moment_D": 0.35, "highest_filled_level_eV": -4.67, "orbital_gap_eV": 2.66, "zero_point_energy_kJ_per_mol": 427.1, "entropy_at_298_K_J_per_mol_K": 435, "strongest_harmonic_infrared_bands_[cm⁻¹,km/mol]": [[526, 48], [980, 203], [1235, 57], [2965, 532], [3013, 191]], "atoms_Å": "Sb 0.000 0.000 0.000; C 0.419 2.470 1.713; N 0.968 1.203 1.305; C 2.404 1.148 1.369; H 0.818 3.308 1.121; H -0.666 2.463 1.609; H 0.656 2.671 2.766; H 2.767 0.172 1.038; H 2.749 1.293 2.401; H 2.889 1.919 0.752; C -1.785 -0.098 2.453; N -1.734 0.128 1.032; C -2.969 -0.166 0.355; H -2.071 -1.131 2.701; H -2.521 0.569 2.922; H -0.813 0.106 2.903; H -3.775 0.483 0.725; H -2.873 0.013 -0.718; H -3.298 -1.206 0.500"}}, {"species": "NMe2", "name": "dimethylaminyl radical", "formula": "C2H6N", "smiles": "C[N]C", "spin": "doublet", "⟨S²⟩_in_ωB97M-V": 0.754}], "run_times": ["search over shapes, conformers and spins, with the learned potential OrbMol-v2, 3 runs (9 to 28 atoms): 11 to 297 s each on 4 vCPUs (AMD EPYC).", "PBE0-D3(BJ) relaxations and vibrations, in the DFT code (28 atoms): 265 s on 16 vCPUs (AMD EPYC).", "single points in four functionals, with PBE0's charges and bond orders, in the DFT code (28 atoms): 185 s on 16 vCPUs (Intel Xeon).", "PBE0-D3(BJ) relaxations and vibrations, in the DFT code (19 atoms): 268 s on 8 vCPUs (AMD EPYC).", "single points in four functionals, with PBE0's charges and bond orders, in the DFT code (19 atoms): 118 s on 8 vCPUs (AMD EPYC).", "PBE0-D3(BJ) relaxations and vibrations, in the DFT code (9 atoms): 16 s on 4 vCPUs (AMD EPYC).", "single points in four functionals, with PBE0's charges and bond orders, in the DFT code (9 atoms): 31 s on 4 vCPUs (AMD EPYC).", "PBE0 single points without and with spin–orbit coupling, in the DFT code, 2 runs (19 to 28 atoms): 24 to 66 s each on 8 vCPUs (AMD EPYC).", "CCSD(T) in a triple-zeta basis, and MP2 in a quadruple-zeta one, in the DFT code (28 atoms): 38 s on one H200.", "CCSD(T) in a triple-zeta basis, and MP2 in a quadruple-zeta one, in the DFT code, in which at least one calculation stopped for want of memory (19 atoms): 230 s on 16 vCPUs (AMD EPYC).", "CCSD(T) in a triple-zeta basis, and MP2 in a quadruple-zeta one, in the DFT code (19 atoms): 1,128 s on 32 vCPUs (AMD EPYC).", "PBE0 single points without and with spin–orbit coupling, in the DFT code (9 atoms): 23 s on 4 vCPUs (AMD EPYC).", "CCSD(T) in a triple-zeta basis, and MP2 in a quadruple-zeta one, in the DFT code (9 atoms): 28 s on 8 vCPUs (AMD EPYC).", "PBE0-D3(BJ) single points of the two unrelaxed fragments, in the DFT code (19 atoms): 10 s on 8 vCPUs (AMD EPYC)."]}